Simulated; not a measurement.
{"formula": "Ba6Pt3Au", "space_group": "P2_1/m", "property": "Mössbauer parameters", "of": {"nucleus": "197Au"}, "method": {"name": "r²SCAN", "program": "dft", "known_error": "Those of linear gold(I) were 11 to 38% too small, and those of square-planar gold(III) up to 1.9 mm/s off, most of all where the measured one is near zero."}, "notes": ["Spin–orbit coupling is left out, which can move the gradients at and beside Pt and Au. In our tests it moved some heavy elements' by next to nothing, and Bi's in Bi₂Se₃ by over half.", "The line was fitted to shifts from −1.47 to +2.45 mm/s, so one outside that range may be further off."], "structure": {"cell": {"a": 13.021, "b": 4.619, "c": 13.23, "beta": 109}, "sites": [["Ba", "2e", 0.04, 0.25, 0.3949], ["Ba", "2e", 0.1038, 0.25, 0.9394], ["Ba", "2e", 0.3798, 0.25, 0.5397], ["Ba", "2e", 0.5748, 0.25, 0.9081], ["Ba", "2e", 0.7127, 0.25, 0.2434], ["Ba", "2e", 0.7739, 0.25, 0.7357], ["Pt", "2e", 0.0595, 0.25, 0.1662], ["Pt", "2e", 0.3423, 0.25, 0.9209], ["Pt", "2e", 0.8014, 0.25, 0.5019], ["Au", "2e", 0.4486, 0.25, 0.3036]], "relaxed_in": "r²SCAN", "starting_structure": "a calculated one from the Alexandria database"}, "values": {"sites": {"Au": {"isomer_shift_mm_per_s": null, "quadrupole_splitting_mm_per_s": -0.63, "Vzz_1e21_V_per_m2": -5.92, "asymmetry": 0.18, "Vzz_axis": "at 82° to its shortest bond (to Ba)"}}}, "ground_state": {"method": "r²SCAN", "program": "dft", "energy_above_hull_meV_per_atom": 18, "magnetic_order": "none"}, "notes_on_the_results": {"notes": ["The parameters are for atoms at rest. Velocities are for the γ ray of 77.3 keV. The splitting has the sign of eQVzz, for the ground level's tabulated quadrupole moment Q of +547 mb (Stone, IAEA, INDC(NDS)-0833, 2021).", "At Au the isomer shift comes out as +7.35 mm/s.", "By Löwdin's projections in the DFT code, Au's d orbitals hold 9.75 electrons, and dxy + dx²−y² − (dxz + dyz)/2 − dz² is 0.00, with z along the axis of Vzz. These counts move charge from anions to cations, so they compare only between sites with like neighbours, and to about 0.03 electron. A positive imbalance makes Vzz more positive, but uneven p orbitals, which aren't counted, often outweigh it.", "The isomer shift is against a source in Pt, from the density at the nucleus by a straight line that is fitted to the measured shifts of 12 sites. It misses those by nearly a fifth of their range, so the shift isn't given as a value."]}, "run_times": {"this_property": ["r²SCAN single point with electric field gradients (20 atoms, 240 k-points): 47 s on 16 vCPUs (Intel Xeon).", "r²SCAN single point with electric field gradients on a coarser k-mesh as a check (20 atoms, 120 k-points): 2.8 min on 4 vCPUs (Intel Xeon).", "r²SCAN single point (20 atoms, 120 k-points): 64 s on 16 vCPUs (AMD EPYC).", "Together these used 41 vCPU-minutes."]}}